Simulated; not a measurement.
{"formula": "CaIrO3", "space_group": "Cmcm", "property": "dilute substitutional solute", "of": {"solute": "Si"}, "method": {"name": "r²SCAN supercell, relaxed in a fixed cell and corrected for its strain", "program": "dft", "known_error": "In pure non-magnetic metals, plain r²SCAN missed 22 measured heats of solution by 0.13 eV on average and up to 0.5, 32 changes of volume by 0.6 Å³ and up to 3.8, with transition metals' the worst, and 18 bindings with a vacancy by 0.07 eV and up to 0.2, and all three heats at saturation were 0.3 to 0.7 eV too high; no compound was checked; no magnet was checked in this functional."}, "notes": ["One atom of Si took the place of one of Ir or Ca or O in an antiferromagnetic supercell of 100 atoms that repeats every 9.3 Å, and the atoms were relaxed in the fixed cell. Each of seven unlike sites was calculated.", "An element's sites are numbered in the order in which the structure lists them.", "The values leave out spin–orbit coupling.", "The remaining notes are on the crystal's structure and ground state.", "Without a U, r²SCAN can turn an insulating oxide or halide with moments into a metal.", "The magnetic orders were compared without spin–orbit coupling, which is strong on Ir, and can change which is lowest.", "r²SCAN can give a metal moments that are too large, or that the real one lacks, and can choose the wrong order."], "caution": "The crystal's structure or ground state is in some doubt; see the notes after the results.", "values": {"replaces": "Ir", "heat_of_solution_from_its_element_eV": -5.39, "chemical_potential_of_the_replaced_atom_for_that_heat_from_its_element_eV": -0.12, "heat_of_solution_at_saturation_eV": 1.86, "change_of_volume_Å3_per_solute_atom": -8.1}, "structure": {"cell": {"a": 3.17, "b": 9.778, "c": 7.288}, "sites": [["Ca", "4c", 0, 0.2483, 0.25], ["Ir", "4a", 0, 0, 0], ["O", "4c", 0, 0.9217, 0.25], ["O", "8f", 0, 0.3745, 0.5506]], "relaxed_in": "r²SCAN", "starting_structure": "a measured one from the Crystallography Open Database"}, "ground_state": {"method": "r²SCAN", "program": "dft", "energy_above_hull_meV_per_atom": 0, "magnetic_order": "antiferromagnetic", "kind_of_order_is_decided_in_this_method": false}, "notes_on_the_results": {"notes": ["Its heat of solution on Ir is −5.39 eV, counted from Si (space group Fd-3m), so dissolving it gives off heat. That is for the growth of the host that favours the solute most, with a chemical potential, counted from the element at 0 K, of −0.12 eV for Ir, in equilibrium with solid IrO₂ from the Materials Project and solid Ca₅Ir₃O₁₂ from OQMD. The heat would be −1.55 eV on Ca, −1.42 eV on Ca, 0.62 eV on O2, 0.67 eV on O2, 0.84 eV on O1 and 0.89 eV on O1, in the growth that favours each. So those differences needn't be site preferences. The Si prefers the site of Ir to that of Ca by 3.84 eV where the host is grown poorest in Ir or Ca or O. At saturation the heat on Ir is 1.86 eV, with chemical potentials, counted from the elements at 0 K, of −7.25 eV for Si and −0.12 eV for Ir, in equilibrium with solid IrO₂ from the Materials Project and solid Ca₂SiO₄ from the Materials Project. The higher the heat at saturation, the less dissolves.", "With the Si on Ir, relaxing moves the nearest atoms: 6 O by 0.18 Å inwards on average. The Si stays on the site, and as nearest neighbours has 6 O at 1.83 Å. By the cell's stress and the host's bulk modulus, each atom of Si would shrink the crystal by 8.1 Å³, or 72% of a mean atom's volume. For the fixed cell's strain, 0.03 eV has been taken off its energy there. For a large misfit, larger cells changed the heats by up to 0.2 eV in our three tests, and may change them by more. The Si itself has next to no moment. The cell has a net moment of 1.50 μB.", "On Ca the Si would change the volume by +2.2 Å³, ends 1.06 Å off the site, and has 4 O at 1.65 to 1.79 Å. On Ca it would change the volume by +2.3 Å³, ends 1.06 Å off the site, and has 4 O at 1.65 to 1.79 Å. On O2 it would change the volume by +11.6 Å³, ends 1.65 Å off the site, and has 3 O at 1.69 Å. On O2 it would change the volume by +11.9 Å³, ends 1.65 Å off the site, and has 3 O at 1.69 Å.", "No site between the atoms was calculated. Each cell was relaxed again after the Si had been pushed 0.3 Å off its place, so that no symmetry could hold it. That lowered the cell's energy by 3.77 eV for the lone Si on O1 and 3.67 eV for the lone Si on O1, and the results above are for those forms. A lower form may still have been missed. Zero-point motion and the entropy of vibrations are left out.", "The remaining notes are on the crystal's structure and ground state.", "Learned potentials relaxed some other structures of this formula and put them higher, and DFT didn't calculate them, so one may still be lower.", "The magnetic order is undecided, since the lowest states are too close to rank with confidence.", "Spin–orbit coupling takes the ground state's density of states at the Fermi level from 0.24 to 0.34 per eV per atom."]}, "run_times": {"this_property": ["Choice of a supercell: 2 s on 16 vCPUs (AMD EPYC).", "r²SCAN single point (20 atoms, 720 k-points, spin-polarised): 2.5 min on 16 vCPUs (AMD EPYC).", "r²SCAN single point, 9 runs (spin-polarised): from 2.4 min (20 atoms, 720 k-points) to 9.1 min (100 atoms, 144 k-points) on 16 vCPUs (AMD EPYC), summing to 55 min.", "r²SCAN single point, 2 runs (100 atoms, 144 k-points, spin-polarised): 8.1 to 9.5 min each on 32 vCPUs (AMD EPYC).", "r²SCAN relaxation in a fixed cell, 23 runs (100 atoms, 18 k-points, spin-polarised): from 77 s (5 steps) to 12 min (27 steps) on 16 vCPUs (AMD EPYC), summing to 80 min.", "Together these used 46 vCPU-hours.", "Its runs, timed or not, include those on the perfect crystal, but not any shared ones behind its elements' energies and its competing phases."]}}